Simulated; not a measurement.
{"formula": "Cs2KYF6", "space_group": "Fm-3m", "property": "Bader charges", "method": {"name": "r²SCAN, with Bader's analysis of the density", "program": "our DFT code", "known_error": "In our tests on over 100 crystals, our DFT code's and VASP's mean charges of an element differed by 0.01 e in the median, and by about 0.3 e at most, in perchlorates, where our DFT code's match a calculation with all the electrons."}, "notes": ["A Bader charge is not an oxidation state: in a salt it's usually smaller, and in an alloy it also counts how the atoms share the space.", "Our own script averages the atoms' charges, and gives any maximum of the density on a bond between two like atoms of a non-metal or metalloid to those atoms.", "The remaining notes are on the crystal's structure and ground state.", "The gap of a halide in r²SCAN is typically 25 to 35% too narrow, by our tests."], "structure": {"cell": {"a": 9.436}, "sites": [["Cs", "8c", 0.25, 0.25, 0.25], ["K", "4a", 0, 0, 0], ["Y", "4b", 0.5, 0.5, 0.5], ["F", "24e", 0.2704, 0, 0]], "relaxed_in": "r²SCAN", "starting_structure": "a measured one from the Crystallography Open Database"}, "values": {"mean_charges_e": {"Cs": 0.92, "K": 0.89, "Y": 2.35, "F": -0.85}, "mean_basin_volumes_Å3": {"Cs": 36.8, "K": 18.1, "Y": 12.0, "F": 17.7}}, "ground_state": {"method": "r²SCAN", "program": "our DFT code", "energy_above_hull_meV_per_atom": 0, "magnetic_order": "none"}, "run_times": {"this_property": ["Our DFT code, r²SCAN single point with Bader charges (10 atoms, 6×6×6 k-mesh): 6 s on 4 vCPUs (AMD EPYC)."]}}